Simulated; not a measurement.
{"what": "The passage of one Ru atom through monolayer InSe with one Se vacancy in the upper face.", "series": ["Metals through monolayer InSe with one Se vacancy in the upper face (the metal changes)", "Ru through openings in monolayer InSe (the opening changes)", "Ru through sheets with one chalcogen vacancy in the upper face (the sheet changes)"], "method": "Plane-wave PAW DFT in our DFT code, with a smooth cutoff about 450 eV, Gaussian smearing of 0.01 eV, a dipole correction and a search for lower electronic states at each minimum and top. Structures, and every value that names no other method, are from r²SCAN+rVV10 on Γ alone, at its own lattice constant. The values of HSE06+rVV10, rev-vdW-DF2, RPBE are single points at those structures, and not their own minima or saddles. HSE06's rVV10 has our DFT code's own fitted damping. RPBE has no dispersion. Each value under energies includes the change that r²SCAN+rVV10 gave on a Γ-centred 3×3 k-mesh. The periodic cell is neutral, with one guest, and the sheet free-standing, with no substrate, metal film or field. Energies are static, with no zero-point or thermal terms, and with collinear spin and no spin–orbit coupling.", "search": "The learned potential PET-MAD-S 1.6 proposed the structures: it dropped the atom on up to ten spots of each face (or of one, where they're alike) and put it at 16 random places in the sheet, all within 2.9 Å of the defect's middle, and relaxed 6 ways through, of which 2 had their minima relaxed in DFT. The minima and tops given here were then relaxed in r²SCAN+rVV10, with every atom free and the cell fixed, the tops by a climbing elastic band. The atom was also dropped into the widest channel in r²SCAN+rVV10 itself. The path is the lowest over all those hops, which may be joined through copies by symmetry. Hops that looked far lower than the highest weren't climbed. No path was tried on which the atom stays behind in place of one of the sheet's, so a lower route may exist.", "lab_check": "The barriers are unchecked, as we found no measured one for a metal's passage through a known opening. Against related measurements, mostly on supported sheets or bulk crystals, r²SCAN+rVV10 missed two of our marks. Taking a top under the free atom's energy plus 0.3 eV as passable, it gave 4 of 5 reported outcomes (3 of them inferred with DFT's help), but not the only one that was blocked, Au at bilayer silica. For K on graphene it gave a binding 46% (0.46 eV) stronger, and a height just over 7% lower, than those on graphite, against marks of 25% and 7%. It met our marks on 6 bond lengths in graphene's holes (1.2% off on average; 4 are EXAFS fits of N-doped carbon powders) and on adatoms' sites and magnetism (5 of 6 right, but not Co's site).", "known_errors": "The search can miss a lower path or minimum. A second one, with other random starts and twice the effort, moved 5 of 58 random cases' barriers by over 0.1 eV: one down by 0.4 eV (53%), and four up by 8 to 14%. Another learned potential led DFT to a barrier over 0.1 eV lower in 2 of 27 (by 4 to 5%), and to such a deeper minimum in 1 of 28 (by 7% of its binding). Cells about twice as large moved 10 barriers by 0.05 eV on average (1.5% of their mean, but 45% of the smallest), and their binding energies by up to 7%, though the cases that depend most on the k-mesh weren't among them. In 4 cases VASP, on the same structures, differed by up to 0.02 eV in the barrier (at most 8%) and up to 0.13 eV in the binding energy (29% of that one).", "definitions": "A minimum counts if the guest has pulled none of the sheet's atoms from its place and lies within 3.7 Å of the defect's axis, or else only where no other was found. A landing is the lowest such one that an atom dropped from that side relaxed into, which can lie within the sheet, or at which the proposed paths stopped at over 3.2 Å from the middle on that side, if the way from there has the same top. A barrier is the path's top over that landing, so it leaves out the energy to get away again afterwards. The binding energy is the free atom's and the empty sheet's, less that of the deepest minimum that counts, which needn't lie on the path. A height is over the sheet's middle plane, as that lies about the atom. The solid metal is hcp Ru. An atom is out of its place if it has lost over half of its bonds or, except at a landing, if the guest has taken its site. Such exchanges weren't searched for, and can lie much deeper.", "empty_sheet": {"cell": "In32Se31", "unstrained_lattice_constant_A": 4.007, "faces_are_alike": false, "widest_straight_channel_radius_to_the_nuclei_A": 2.16, "cell_moment_muB": {"r²SCAN+rVV10": 0.0, "HSE06+rVV10": 0.0, "rev-vdW-DF2": 0.0, "RPBE": 0.0}, "highest_filled_and_lowest_empty_level_from_the_upper_vacuum_eV": {"r²SCAN+rVV10": [-5.92, -4.2], "HSE06+rVV10": [-6.11, -4.07]}, "about": "This is the lowest form that was found from starts near the plain cut. One whose atoms have hopped to other sites could be lower.", "largest_move_as_the_opening_relaxed_A": 0.35}, "free_atom_moment_muB": {"r²SCAN+rVV10": 4.0, "HSE06+rVV10": 4.0, "rev-vdW-DF2": 4.0, "RPBE": 4.0}, "outcome": "A trap lies on the path, out of which the atom has to climb about 4.2 eV in r²SCAN+rVV10, more than the barrier from above. On the way from below the atom meets a trap, out of which it has to climb about 3.1 eV in r²SCAN+rVV10, more than the barrier from that side. In r²SCAN+rVV10 the cell's moment is 2 μB at the upper landing and 4 at the top, so the barrier assumes that the spin changes freely on the way.", "energies": {"barrier_from_above_eV": {"r²SCAN+rVV10": 1.95, "HSE06+rVV10": 1.8, "rev-vdW-DF2": 1.85, "RPBE": 1.77}, "barrier_from_below_eV": {"r²SCAN+rVV10": 0.01, "HSE06+rVV10": 0.02, "rev-vdW-DF2": 0.04, "RPBE": 0.04}, "binding_energy_eV": {"r²SCAN+rVV10": 6.25, "HSE06+rVV10": 6.0, "rev-vdW-DF2": 6.49, "RPBE": 5.41}, "top_over_the_free_atom_eV": {"r²SCAN+rVV10": -2.08, "HSE06+rVV10": -1.96, "rev-vdW-DF2": -2.21, "RPBE": -1.46}, "top_over_the_deepest_minimum_eV": {"r²SCAN+rVV10": 4.17, "HSE06+rVV10": 4.04, "rev-vdW-DF2": 4.28, "RPBE": 3.95}, "deepest_minimum_over_the_solid_metal_eV": {"r²SCAN+rVV10": 0.42}, "top_over_the_solid_metal_eV": {"r²SCAN+rVV10": 4.6}}, "agreement": {"barrier_from_above": "The 4 functionals span 0.18 eV (9% of r²SCAN+rVV10's value), and agree on the sign.", "binding_energy": "The 4 functionals span 1.08 eV (17% of r²SCAN+rVV10's value), and agree on the sign.", "top_over_the_free_atom": "The 4 functionals span 0.75 eV (36% of r²SCAN+rVV10's value), and agree on the sign."}, "landing_from_above": {"height_A": 2.89, "nearest_neighbours_A": {"In": [2.63, 2.63, 2.91], "Se": [2.84, 2.84]}, "guest_hirshfeld_moment_muB": 1.91, "guest_bader_charge_e": -0.05, "largest_move_of_a_sheet_atom_A": 0.47, "cell_moment_muB": {"r²SCAN+rVV10": 2.0, "HSE06+rVV10": 2.0, "rev-vdW-DF2": 2.0, "RPBE": 2.0}, "highest_filled_and_lowest_empty_level_from_the_upper_vacuum_eV": {"r²SCAN+rVV10": [-5.77, -4.4], "HSE06+rVV10": [-6.11, -4.02]}}, "landing_from_below": {"height_A": -4.0, "nearest_neighbours_A": {"Se": [2.57, 2.58, 2.59]}, "guest_hirshfeld_moment_muB": 2.52, "guest_bader_charge_e": 0.45, "largest_move_of_a_sheet_atom_A": 0.35, "cell_moment_muB": {"r²SCAN+rVV10": 4.0, "HSE06+rVV10": 4.0, "rev-vdW-DF2": 2.0, "RPBE": 4.0}, "highest_filled_and_lowest_empty_level_from_the_upper_vacuum_eV": {"r²SCAN+rVV10": [-4.94, -4.49], "HSE06+rVV10": [-5.06, -4.4]}}, "deepest_minimum": {"height_A": -0.01, "nearest_neighbours_A": {"In": [2.59, 2.59, 2.59, 2.69, 2.69, 2.69], "Se": [2.74]}, "guest_hirshfeld_moment_muB": 0.0, "guest_bader_charge_e": -0.68, "largest_move_of_a_sheet_atom_A": 0.12, "cell_moment_muB": {"r²SCAN+rVV10": 0.0, "HSE06+rVV10": 0.0, "rev-vdW-DF2": 0.0, "RPBE": 0.0}, "highest_filled_and_lowest_empty_level_from_the_upper_vacuum_eV": {"r²SCAN+rVV10": [-5.58, -4.47], "HSE06+rVV10": [-5.96, -4.25]}}, "top_of_the_path": {"height_A": -3.87, "nearest_neighbours_A": {"Se": [2.53, 2.54, 2.65]}, "guest_hirshfeld_moment_muB": 2.51, "guest_bader_charge_e": 0.43, "largest_move_of_a_sheet_atom_A": 0.38, "cell_moment_muB": {"r²SCAN+rVV10": 4.0, "HSE06+rVV10": 4.0, "rev-vdW-DF2": 4.0, "RPBE": 4.0}, "highest_filled_and_lowest_empty_level_from_the_upper_vacuum_eV": {"r²SCAN+rVV10": [-4.99, -4.53], "HSE06+rVV10": [-5.11, -4.45]}, "energy_of_bending_the_sheet_alone_eV": 0.71}, "path": {"about": "From above to below, in r²SCAN+rVV10, without the finer mesh. Energies count from the landing from above, and the images' include the smearing's entropy.", "steps": [{"minimum_eV": 0.0, "height_A": 2.89, "nearest_neighbours_A": {"In": [2.63, 2.63, 2.91], "Se": [2.84, 2.84]}}, {"hop": "climbed", "top_eV": 0.95, "images_height_A": [2.89, 3.06, 3.01, 3.03, 2.34, 1.49, 0.14, -0.01, -0.01], "images_eV": [0.0, 0.15, 0.08, 0.16, 0.57, 0.95, -1.3, -2.09, -2.16], "images_cell_moment_muB": [2.0, 2.0, 2.0, 2.0, 2.0, 2.0, 0.0, 0.0, 0.0], "its_dips_relaxed": [{"minimum_eV": 0.0, "height_A": 2.89, "nearest_neighbours_A": {"In": [2.63, 2.63, 2.91], "Se": [2.83, 2.83]}}]}, {"minimum_eV": -2.16, "height_A": -0.01, "nearest_neighbours_A": {"In": [2.59, 2.59, 2.59, 2.69, 2.69, 2.69], "Se": [2.74]}}, {"hop": "climbed", "top_eV": 1.34, "images_height_A": [-0.01, 0.02, -0.26, -0.68, -1.26, -1.47, -1.36, -1.37, -1.32], "images_eV": [-2.16, -0.62, -0.28, 0.84, 1.07, 0.96, 1.34, 0.58, 0.27], "images_cell_moment_muB": [0.0, 0.0, 0.0, 0.0, 0.0, 0.0, 2.0, 2.0, 2.0], "its_dips_relaxed": [{"minimum_eV": 0.79, "height_A": -1.52, "nearest_neighbours_A": {"Se": [2.44, 2.44], "In": [2.5, 2.64, 2.74, 2.76]}}]}, {"minimum_eV": 0.27, "height_A": -1.32, "nearest_neighbours_A": {"Se": [2.49, 2.49, 2.54], "In": [2.62, 2.69]}}, {"hop": "climbed", "top_eV": 1.41, "images_height_A": [-1.32, -1.44, -1.71, -1.96, -1.78, -1.8, -1.86, -1.7], "images_eV": [0.27, 0.55, 1.17, 1.41, 1.05, 0.85, 0.67, 0.61], "images_cell_moment_muB": [2.0, 0.0, 0.0, 0.0, 0.0, 0.0, 0.0, 0.0]}, {"minimum_eV": 0.61, "height_A": -1.7, "nearest_neighbours_A": {"Se": [2.4, 2.4, 2.42], "In": [2.55]}}, {"hop": "climbed", "top_eV": 1.42, "images_height_A": [-1.7, -1.87, -2.07, -3.2, -3.54, -3.57, -3.53], "images_eV": [0.61, 0.65, 1.09, 1.42, 1.42, 1.33, 1.2], "images_cell_moment_muB": [0.0, 0.0, 0.0, 0.0, 0.0, 2.0, 2.0]}, {"minimum_eV": 1.2, "height_A": -3.53, "nearest_neighbours_A": {"In": [2.42], "Se": [2.48, 2.48, 2.52]}}, {"hop": "climbed", "top_eV": 2.04, "images_height_A": [-3.53, -3.07, -2.8, -3.87, -4.0], "images_eV": [1.2, 1.28, 0.71, 2.04, 2.03], "images_cell_moment_muB": [2.0, 2.0, 2.0, 4.0, 4.0], "its_dips_relaxed": [{"minimum_eV": 0.7, "height_A": -2.8, "nearest_neighbours_A": {"Se": [2.5, 2.5, 2.51], "In": [2.67, 2.67, 2.7]}}]}, {"minimum_eV": 2.03, "height_A": -4.0, "nearest_neighbours_A": {"Se": [2.57, 2.58, 2.59]}}], "crosses_this_far_from_the_axis_A": 0.0}, "structures": {"about": "Cartesian positions in Å, from r²SCAN+rVV10, of the guest and of 24 of the sheet's atoms about its way.", "cell": [[16.03, 0.0, 0.0], [-8.015, 13.882, 0.0], [0.0, 0.0, 19.0]], "empty": ["In -1.70 0.98 1.35", "In -1.94 1.12 -1.46", "Se 0.00 0.00 -2.88", "Se -1.94 3.34 2.62", "Se -2.00 3.47 -2.66", "In 0.00 -1.97 1.35", "In 0.00 -2.24 -1.46", "Se 1.92 -3.35 2.62", "Se 2.01 -3.47 -2.66", "In 1.70 0.98 1.35", "In 1.94 1.12 -1.46", "Se 3.86 0.01 2.62", "Se 4.01 0.00 -2.66", "Se 1.94 3.34 2.62", "Se 2.00 3.47 -2.66", "In 4.00 -2.31 1.38", "In 4.02 -2.32 -1.40", "Se -3.86 0.01 2.62", "Se -4.01 0.00 -2.66", "In -1.97 -5.74 1.42", "In -4.00 -2.31 1.38", "In -4.02 -2.32 -1.40", "Se -1.92 -3.35 2.62", "Se -2.01 -3.47 -2.66"], "landing_from_above": ["Ru -0.94 -0.55 2.74", "In -1.88 1.29 1.10", "In -1.99 1.20 -1.66", "Se 0.04 0.02 -2.83", "Se -2.02 3.46 2.62", "Se -2.00 3.57 -2.80", "In 0.17 -2.28 1.10", "In 0.05 -2.32 -1.66", "Se 1.99 -3.48 2.62", "Se 2.09 -3.52 -2.80", "In 1.40 0.81 1.67", "In 1.89 1.09 -1.16", "Se 3.83 -0.03 2.66", "Se 3.94 0.03 -2.54", "Se 1.88 3.33 2.66", "Se 1.99 3.40 -2.54", "In 4.02 -2.33 1.39", "In 4.02 -2.33 -1.40", "Se -3.73 -0.01 2.66", "Se -4.05 -0.01 -2.76", "In -1.95 -5.71 1.44", "In -3.96 -2.28 1.35", "In -3.97 -2.29 -1.44", "Se -1.87 -3.23 2.66", "Se -2.03 -3.51 -2.76"], "landing_from_below": ["Ru -1.98 -1.15 -3.89", "In -1.82 0.80 1.56", "In -1.94 1.22 -1.25", "Se -0.02 0.03 -2.73", "Se -1.96 3.29 2.63", "Se -2.02 3.46 -2.70", "In -0.05 -1.68 1.55", "In 0.09 -2.19 -1.21", "Se 1.90 -3.30 2.64", "Se 1.97 -3.42 -2.64", "In 1.85 0.87 1.37", "In 2.14 1.23 -1.47", "Se 4.04 0.01 2.64", "Se 4.07 -0.03 -2.80", "Se 1.99 3.30 2.55", "Se 2.02 3.53 -2.80", "In 3.99 -2.31 1.39", "In 4.02 -2.29 -1.41", "Se -4.08 -0.01 2.77", "Se -3.92 -0.07 -2.57", "In -1.99 -5.69 1.42", "In -4.08 -2.35 1.59", "In -4.10 -2.35 -1.19", "Se -1.94 -3.38 2.69", "Se -2.00 -3.34 -2.51"], "deepest_minimum": ["Ru 0.00 0.00 -0.15", "In -1.79 1.04 1.41", "In -2.00 1.15 -1.54", "Se 0.00 0.00 -2.88", "Se -1.98 3.39 2.66", "Se -2.03 3.51 -2.70", "In 0.00 -2.07 1.41", "In 0.00 -2.30 -1.54", "Se 1.95 -3.41 2.66", "Se 2.03 -3.51 -2.70", "In 1.80 1.04 1.41", "In 2.00 1.15 -1.54", "Se 3.93 0.02 2.66", "Se 4.05 0.00 -2.70", "Se 1.98 3.39 2.66", "Se 2.03 3.51 -2.70", "In 3.98 -2.30 1.39", "In 3.99 -2.30 -1.39", "Se -3.93 0.02 2.66", "Se -4.05 0.00 -2.70", "In -1.98 -5.76 1.42", "In -3.98 -2.30 1.39", "In -3.99 -2.30 -1.39", "Se -1.95 -3.41 2.66", "Se -2.03 -3.51 -2.70"], "top_of_the_path": ["Ru -1.77 -1.28 -3.76", "In -1.87 0.82 1.55", "In -1.98 1.26 -1.26", "Se 0.00 0.18 -2.72", "Se -1.97 3.30 2.63", "Se -2.04 3.50 -2.71", "In -0.03 -1.62 1.50", "In 0.05 -2.15 -1.27", "Se 1.88 -3.28 2.61", "Se 1.94 -3.39 -2.66", "In 1.89 0.85 1.39", "In 2.20 1.23 -1.42", "Se 4.08 -0.01 2.66", "Se 4.09 -0.03 -2.80", "Se 1.98 3.28 2.56", "Se 2.02 3.51 -2.78", "In 4.00 -2.31 1.38", "In 4.01 -2.29 -1.41", "Se -4.09 -0.01 2.79", "Se -3.87 -0.11 -2.64", "In -1.99 -5.71 1.45", "In -4.09 -2.34 1.59", "In -4.13 -2.34 -1.19", "Se -1.92 -3.35 2.64", "Se -2.06 -3.43 -2.45"]}, "run_times": ["relaxation with r²SCAN+rVV10 in our DFT code (4 atoms): 9 s on 8 vCPUs (AMD EPYC).", "starting structures, relaxed by the learned potential PET-MAD-S 1.6 (63 atoms): 28 s on 4 vCPUs (AMD EPYC).", "r²SCAN+rVV10 relaxations in our DFT code, with searches for lower electronic states, 32 runs (63 to 64 atoms): 47 to 1,414 s each on 16 vCPUs (AMD EPYC, Intel Xeon).", "a search for resting places and paths, by the learned potential PET-MAD-S 1.6 (64 atoms): 1,068 s on 8 vCPUs (AMD EPYC).", "r²SCAN+rVV10 climbing elastic band in our DFT code, with a search for lower electronic states at its top, 9 runs (64 atoms): 1,346 to 3,183 s each on 16 vCPUs (AMD EPYC).", "single points in our DFT code, with searches for lower electronic states, by r²SCAN+rVV10, rev-vdW-DF2, RPBE, 6 runs (1 to 64 atoms): 30 to 740 s each on 16 vCPUs (AMD EPYC).", "HSE06+rVV10 single point in our DFT code, started from r²SCAN+rVV10's, with searches for lower electronic states, 6 runs (1 to 64 atoms): 25 to 45 s each on one H200.", "single points in our DFT code, with searches for lower electronic states, by r²SCAN+rVV10 (63 atoms): 44 s on 16 vCPUs (AMD EPYC).", "r²SCAN+rVV10 relaxation of the solid metal in our DFT code (2 atoms): 10 s on 8 vCPUs (AMD EPYC)."]}